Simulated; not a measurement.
{"formula": "PbB4O7", "space_group": "Pmn2_1", "property": "doping limits", "method": {"name": "r²SCAN supercells of the charged native defects, at one k-point, corrected for their size, and set against HSE06's band edges", "program": "VASP 6.6.1, with our DFT code for the band edges and the permittivity, and pydefect 0.10.1 for the correction", "known_error": "Where two crystals' limits differed by 0.75 eV or more, the one with the lower value had reached the higher measured carrier density in 26 of 26 p-type pairs, mostly against three oxides, and 36 of 47 n-type ones, and in wide gaps the limits can be too hopeful by 0.7 eV or more."}, "notes": ["The limits are from vacancies of Pb, B and O; interstitial Pb, B and O; the antisites O on B, O on Pb, B on O and Pb on O. Of the sites of O, only three were calculated. Net charges are in brackets, with any spin. With its electrons paired, each is taken at its usual charges, or, if it has none, at growing charges of both signs, up to one that is too great for it, and beyond 4 only as far as its ions' full charges lead. Unpaired electrons are tried where one of those states has a level for them. A listed state needn't be the defect's stable one anywhere in the gap, and at a high charge may include carriers that the host traps beside it. The supercell has 120 atoms, and its images lie 9.6 Å apart. There, at one mean-value k-point, away from Γ, VASP relaxed 120 defect structures with PBEsol, and then, with r²SCAN, each defect's best at each charge that it held. A relaxation stops, often at its first step in the second functional, once it is predicted to gain under 4 meV more in the first or 8 meV in the second, and that gain is counted. One that runs out of steps may have up to 50 meV left. The size correction (after Kumagai and Oba) uses a static permittivity of 12 to 22 by axis.", "A limit is the Fermi level at which the first of these native defects costs nothing, and says nothing of whether a dopant dissolves or is shallow.", "The remaining notes are on the crystal's structure and ground state.", "The gap in r²SCAN is typically 20 to 30% too narrow, by our tests.", "With spin–orbit coupling a gap in r²SCAN is usually too narrow, so it needn't be nearer the real one than the gap without."], "caution": "Some of these results are doubtful; see the notes after them.", "structure": {"cell": {"a": 10.858, "b": 4.46, "c": 4.249}, "sites": [["Pb", "2a", 0, 0.1962, 0], ["B", "4b", 0.1221, 0.6741, 0.4926], ["B", "4b", 0.2485, 0.8233, 0.9653], ["O", "2a", 0, 0.7641, 0.3852], ["O", "4b", 0.1367, 0.7304, 0.8245], ["O", "4b", 0.1446, 0.3609, 0.419], ["O", "4b", 0.2194, 0.872, 0.3197]], "relaxed_in": "r²SCAN", "starting_structure": "a measured one from the Crystallography Open Database"}, "values": {"host_band_gap_eV": 5.63, "p_type_limit_above_valence_band_eV": 0.67, "n_type_limit_below_conduction_band_eV": 1.81, "growth_for_these_limits": "the best for each doping"}, "ground_state": {"method": "r²SCAN", "program": "our DFT code", "energy_above_hull_meV_per_atom": 0, "magnetic_order": "none"}, "notes_on_the_results": {"notes": ["Aligned by the mean electrostatic potential, HSE06's valence-band top lies 0.65 eV below r²SCAN's, and its conduction-band bottom 0.17 eV above r²SCAN's, whose gap is 4.80 eV with the supercell's settings. These values leave out spin–orbit coupling, which narrows the ground state's gap by 0.58 eV. The chemical potentials are bounded by the crystal's competing phases, calculated in our DFT code with r²SCAN at 0 K, and by O₂ at 1000 K and 1 bar, with free energies from CODATA and the NIST-JANAF tables. Any lower form of its own formula is ignored.", "p-type limit: 0.67 eV, counted from the valence-band top into the gap. With the Fermi level there, the O vacancy (2+) costs nothing. This is in the growth that favours p-type doping most, with chemical potentials, counted from the elements at 0 K, of −2.55 eV for Pb, −4.71 eV for B and −1.10 eV for O, in equilibrium with O₂ gas at 1000 K and 1 bar and solid B₂O₃ from the Materials Project.", "In that growth, with the Fermi level at the valence-band top, the formation energies, in the order in which the donors would pin it, are −1.34 eV for the O vacancy (2+), −1.40 eV for interstitial B (3+), 0.63 eV for B on O (5+), 1.27 eV for Pb on O (4+), 2.14 eV for B on O (4+, spin 1/2), 2.78 eV for interstitial Pb (4+), 2.19 eV for interstitial B (2+, spin 1/2), 3.70 eV for interstitial Pb (3+, spin 1/2), 3.98 eV for B on O (3+), 4.47 eV for Pb on O (3+, spin 1/2), 4.58 eV for interstitial Pb (2+), 2.61 eV for the O vacancy (+, spin 1/2), 6.90 eV for O on B (2+, spin 1/2), 7.50 eV for B on O (2+, spin 1/2), 7.54 eV for Pb on O (2+), 6.91 eV for O on B (+), 8.16 eV for interstitial Pb (+, spin 1/2), 9.54 eV for B on O (+) and 11.88 eV for Pb on O (+, spin 1/2). Around the O vacancy (2+), its 2 nearest B (at first 1.46 Å away) move about 0.5 Å outwards.", "n-type limit: 1.81 eV, counted from the conduction-band bottom into the gap. With the Fermi level there, the Pb vacancy (2−) costs nothing. This is in the growth that favours n-type doping most, with chemical potentials, counted from the elements at 0 K, of 0.00 eV for Pb, −0.88 eV for B and −3.65 eV for O, in equilibrium with elemental Pb and solid B₂O₃ from the Materials Project.", "In that growth, with the Fermi level at the conduction-band bottom, the formation energies, in the order in which the acceptors would pin it, are −3.62 eV for the Pb vacancy (2−), −3.83 eV for the B vacancy (3−), −0.87 eV for O on B (5−), 0.08 eV for the B vacancy (2−, spin 1/2), 1.03 eV for O on B (4−, spin 1/2), 1.43 eV for B on O (3−), 1.64 eV for interstitial O (2−), 2.70 eV for O on B (3−), 2.19 eV for B on O (2−, spin 1/2), 3.66 eV for O on Pb (2−), 9.73 eV for Pb on O (4−), 5.86 eV for O on B (2−, spin 1/2), 9.07 eV for Pb on O (3−, spin 1/2), 3.62 eV for B on O (−), 8.65 eV for Pb on O (2−), 5.89 eV for interstitial O (−, spin 1/2), 6.03 eV for O on Pb (−, spin 1/2), 9.18 eV for O on B (−) and 9.29 eV for Pb on O (−, spin 1/2). Where a defect costs more at a greater charge, by these energies it never takes that charge with the Fermi level in the gap. For a lower form of O on B (5−) there is only a rough estimate from PBEsol, by which it would pin the Fermi level later. Around the Pb vacancy (2−), its 10 nearest O (at first 2.48 to 3.02 Å away) move about 0.05 Å outwards.", "HSE06 often falls short in a gap this wide. DD-RSH-CAM, a hybrid whose exact exchange follows the crystal's screening in r²SCAN, puts the band edges 6.9 eV apart, by our DFT code and without spin–orbit coupling. In oxides that is often 0.5 eV or more too wide. With its edges in place of HSE06's, the same defects would give a p-type limit of 1.51 eV and an n-type limit of 2.22 eV. In our tests on four oxides and nitrides, published n-type limits lay within about 0.2 eV of DD-RSH-CAM's, and three p-type ones between the two hybrids'.", "O on B (3+), O on Pb (2+) and O on Pb (+) are left out, since each doesn't hold that charge here, and takes electrons from the valence band or from distant atoms. O on Pb (4−) and O on Pb (3−) are left out, since each doesn't hold that charge here, and gives electrons to the conduction band or to distant atoms. Whether a defect holds a charge was tested only in PBEsol or r²SCAN, so a state that is left out might be held with the Fermi level between r²SCAN's band edge and HSE06's. One of the runs for O on Pb (4−) gave no usable energy, so a cheaper form may have been missed. A hole or an electron in a wide orbital that is made of a band's own states is taken to move with that band's edge from r²SCAN to HSE06. The formation energies above include that change, which is 0.65 eV for O on B (2+, spin 1/2)."]}, "run_times": {"this_property": ["Our DFT code, r²SCAN single point (24 atoms, 60 k-points): 11 s on 4 vCPUs (AMD EPYC).", "Our DFT code, HSE06 single point with band energies (24 atoms, 36 k-points, bands at 3 k-points): 42 s on 16 vCPUs (AMD EPYC).", "Our DFT code, r²SCAN single point with band energies (24 atoms, 147 k-points, bands at 4 k-points): 23 s on 4 vCPUs (Intel Xeon).", "Our DFT code, r²SCAN DFPT Γ-point phonons, permittivity and Born charges with their ground state (24 atoms, 60 k-points, further k-points of its own for the field's response): 50 s on 16 vCPUs (AMD EPYC).", "pydefect, finite-size charge corrections, 157 runs: 1 to 4 s each on 4 vCPUs (AMD EPYC), summing to 4.4 min.", "Our DFT code, r²SCAN DFPT permittivity and Born charges with their ground state (24 atoms, 60 k-points, further k-points of its own for the field's response): 13 s on 16 vCPUs (AMD EPYC).", "Our DFT code, RPA@r²SCAN dielectric matrix at one q-point with its ground state (24 atoms, 4 k-points, 858 empty bands, 150 eV screening cutoff): 24 s on 16 vCPUs (Intel Xeon).", "Our DFT code, DD-RSH-CAM single point (24 atoms, 36 k-points): 37 s on 16 vCPUs (Intel Xeon).", "Our DFT code, DD-RSH-CAM's screened stand-in single point with band energies (24 atoms, 36 k-points, bands at 3 k-points): 79 s on 16 vCPUs (Intel Xeon).", "Its runs, timed or not, include those on the perfect crystal, and any on an element, but not those behind its hull of competing phases."]}}